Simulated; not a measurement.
{"series": "On β-ZrF₄(100), one Zr atom takes one Me₂amd after another", "what_changes": "their number", "about": "These values are gathered from the members' own records, and the series may have further members that aren't given here. A pair of members is compared in the methods that have both. The methods disagree on it if two put it in opposite orders, each by more than any stated margin, and it's otherwise too close to tell if one is within that margin. Signs are counted likewise. A percentage is null where the mean size is within the margin. Agreement between methods doesn't show that they're right.", "quantities": [{"quantity": "the energy to take up the last ligand from its acid, in eV", "methods_and_checks": ["A model of a step in thermal atomic layer etching. Materials and reagents are varied systematically, so this pair needn't be a known or workable etch. Each value is the energy of its equation's right side less the left, so a large positive one is a very unfavourable step. What isn't in square brackets is a gas. Each gas is the one written molecule, though some would condense or form dimers, as those of Al and Ga do strongly. Plane-wave PAW DFT, with no zero-point terms. Learned potentials proposed the structures, r²SCAN+rVV10 converged them, and any other method is a single point on those. RPBE has no dispersion term, so can put a state that dispersion binds, as it does a large adsorbed molecule, far too high. This sort missed our check against the temperatures at which chlorosilanes and TiCl₄ begin to etch fluoride powders, which tests only an order. Over 17 cases, the energy of an atom's whole removal from one flat face in r²SCAN+rVV10 put 28 of 38 like pairs (74%) in the measured order, where the mark was 75% and chance gives 50%. Those cases rest on seven slabs, and no other ligand or sort of surface was tested. With two or more ligands on the atom, one search alone can miss a far lower form. "], "members": [{"member": "1", "note": "[surface] + H(Me₂amd) → [Zr with 1 Me₂amd] + HF. Me₂amd is N,N'-dimethylacetamidinate.", "r²SCAN+rVV10": -0.33, "HSE06-D3(BJ)": -0.39, "rev-vdW-DF2": -0.18, "RPBE": 0.77, "ωB97M-V": -0.39}, {"member": "2", "note": "[Zr with 1 Me₂amd] + H(Me₂amd) → [Zr with 2 Me₂amd] + HF. Me₂amd is N,N'-dimethylacetamidinate.", "r²SCAN+rVV10": 0.12, "HSE06-D3(BJ)": 0.25, "rev-vdW-DF2": 0.42, "RPBE": 2.13, "ωB97M-V": 0.14}, {"member": "3", "note": "[Zr with 2 Me₂amd] + H(Me₂amd) → [Zr with 3 Me₂amd] + HF. Me₂amd is N,N'-dimethylacetamidinate. By a learned potential, the surface with 3 Me₂amd on its Zr atom and 3 F fewer is metastable by about 0.3 eV.", "r²SCAN+rVV10": 0.99, "ωB97M-V": 0.88}]}, {"quantity": "the energy for the atom to leave with its ligands, in eV", "methods_and_checks": ["A model of a step in thermal atomic layer etching. Materials and reagents are varied systematically, so this pair needn't be a known or workable etch. Each value is the energy of its equation's right side less the left, so a large positive one is a very unfavourable step. What isn't in square brackets is a gas. Each gas is the one written molecule, though some would condense or form dimers, as those of Al and Ga do strongly. Plane-wave PAW DFT, with no zero-point terms. Learned potentials proposed the structures, r²SCAN+rVV10 converged them, and any other method is a single point on those. RPBE has no dispersion term, so can put a state that dispersion binds, as it does a large adsorbed molecule, far too high. This sort missed our check against the temperatures at which chlorosilanes and TiCl₄ begin to etch fluoride powders, which tests only an order. Over 17 cases, the energy of an atom's whole removal from one flat face in r²SCAN+rVV10 put 28 of 38 like pairs (74%) in the measured order, where the mark was 75% and chance gives 50%. Those cases rest on seven slabs, and no other ligand or sort of surface was tested. With two or more ligands on the atom, one search alone can miss a far lower form. "], "members": [{"member": "1", "note": "[Zr with 1 Me₂amd] → [vacancy] + ZrF₃(Me₂amd).", "r²SCAN+rVV10": 4.08, "HSE06-D3(BJ)": 3.73, "rev-vdW-DF2": 3.08, "RPBE": 0.44, "ωB97M-V": 4.15}, {"member": "2", "note": "[Zr with 2 Me₂amd] → [vacancy] + ZrF₂(Me₂amd)₂.", "r²SCAN+rVV10": 4.49, "HSE06-D3(BJ)": 3.95, "rev-vdW-DF2": 3.2, "RPBE": -0.83, "ωB97M-V": 4.48}, {"member": "3", "note": "[Zr with 3 Me₂amd] → [vacancy] + ZrF(Me₂amd)₃. By a learned potential, the surface with 3 Me₂amd on its Zr atom and 3 F fewer is metastable by about 0.3 eV.", "r²SCAN+rVV10": 4.09, "HSE06-D3(BJ)": 3.48, "ωB97M-V": 4.15}]}, {"quantity": "the energy of the whole removal from this site, in eV", "methods_and_checks": ["A model of a step in thermal atomic layer etching. Materials and reagents are varied systematically, so this pair needn't be a known or workable etch. Each value is the energy of its equation's right side less the left, so a large positive one is a very unfavourable step. What isn't in square brackets is a gas. Each gas is the one written molecule, though some would condense or form dimers, as those of Al and Ga do strongly. Plane-wave PAW DFT, with no zero-point terms. Learned potentials proposed the structures, r²SCAN+rVV10 converged them, and any other method is a single point on those. RPBE has no dispersion term, so can put a state that dispersion binds, as it does a large adsorbed molecule, far too high. This sort missed our check against the temperatures at which chlorosilanes and TiCl₄ begin to etch fluoride powders, which tests only an order. Over 17 cases, the energy of an atom's whole removal from one flat face in r²SCAN+rVV10 put 28 of 38 like pairs (74%) in the measured order, where the mark was 75% and chance gives 50%. Those cases rest on seven slabs, and no other ligand or sort of surface was tested. With two or more ligands on the atom, one search alone can miss a far lower form. "], "members": [{"member": "1", "note": "[surface] + H(Me₂amd) → [vacancy] + ZrF₃(Me₂amd) + HF.", "r²SCAN+rVV10": 3.75, "HSE06-D3(BJ)": 3.33, "rev-vdW-DF2": 2.9, "RPBE": 1.21, "ωB97M-V": 3.76}, {"member": "2", "note": "[surface] + 2 H(Me₂amd) → [vacancy] + ZrF₂(Me₂amd)₂ + 2 HF.", "r²SCAN+rVV10": 4.28, "HSE06-D3(BJ)": 3.8, "rev-vdW-DF2": 3.45, "RPBE": 2.06, "ωB97M-V": 4.23}, {"member": "3", "note": "[surface] + 3 H(Me₂amd) → [vacancy] + ZrF(Me₂amd)₃ + 3 HF.", "r²SCAN+rVV10": 4.86, "HSE06-D3(BJ)": 4.4, "rev-vdW-DF2": 4.05, "RPBE": 3.26, "ωB97M-V": 4.79}], "agreement": {"margin": 0.03, "all methods but RPBE": {"on_each_member's_sign": {"agree": 3, "disagree": 0}, "on_each_pair's_order": {"agree": 3, "disagree": 0}}, "all methods": {"on_each_member's_sign": {"agree": 3, "disagree": 0}, "on_each_pair's_order": {"agree": 3, "disagree": 0}}, "HSE06-D3(BJ) against r²SCAN+rVV10": {"on_each_member's_sign": {"agree": 3, "disagree": 0}, "on_each_pair's_order": {"agree": 3, "disagree": 0}, "mean_difference": -0.453, "mean_absolute_difference_as_percent_of_the_mean_size": 10.6, "mean_absolute_difference_in_changes_between_members_as_percent_of_their_mean_size": 5.4}, "rev-vdW-DF2 against r²SCAN+rVV10": {"on_each_member's_sign": {"agree": 3, "disagree": 0}, "on_each_pair's_order": {"agree": 3, "disagree": 0}, "mean_difference": -0.83, "mean_absolute_difference_as_percent_of_the_mean_size": 19.3, "mean_absolute_difference_in_changes_between_members_as_percent_of_their_mean_size": 3.6}, "ωB97M-V against r²SCAN+rVV10": {"on_each_member's_sign": {"agree": 3, "disagree": 0}, "on_each_pair's_order": {"agree": 3, "disagree": 0}, "mean_difference": -0.0367, "mean_absolute_difference_as_percent_of_the_mean_size": 1.0, "mean_absolute_difference_in_changes_between_members_as_percent_of_their_mean_size": 7.2}, "RPBE against r²SCAN+rVV10": {"on_each_member's_sign": {"agree": 3, "disagree": 0}, "on_each_pair's_order": {"agree": 3, "disagree": 0}, "mean_difference": -2.12, "mean_absolute_difference_as_percent_of_the_mean_size": 49.3, "mean_absolute_difference_in_changes_between_members_as_percent_of_their_mean_size": 84.7}}}, {"quantity": "the energy of the whole removal from the bulk crystal, in eV", "methods_and_checks": ["A model of a step in thermal atomic layer etching. Materials and reagents are varied systematically, so this pair needn't be a known or workable etch. Each value is the energy of its equation's right side less the left, so a large positive one is a very unfavourable step. What isn't in square brackets is a gas. Each gas is the one written molecule, though some would condense or form dimers, as those of Al and Ga do strongly. Plane-wave PAW DFT, with no zero-point terms. Learned potentials proposed the structures, r²SCAN+rVV10 converged them, and any other method is a single point on those. RPBE has no dispersion term, so can put a state that dispersion binds, as it does a large adsorbed molecule, far too high. This sort missed our check against the temperatures at which chlorosilanes and TiCl₄ begin to etch fluoride powders, which tests only an order. Over 17 cases, the energy of an atom's whole removal from one flat face in r²SCAN+rVV10 put 28 of 38 like pairs (74%) in the measured order, where the mark was 75% and chance gives 50%. Those cases rest on seven slabs, and no other ligand or sort of surface was tested. With two or more ligands on the atom, one search alone can miss a far lower form. "], "members": [{"member": "1", "note": "[Zr's share of the crystal] + H(Me₂amd) → ZrF₃(Me₂amd) + HF.", "r²SCAN+rVV10": 2.89, "HSE06-D3(BJ)": 2.52, "rev-vdW-DF2": 2.23, "RPBE": 0.94, "ωB97M-V": 2.89}, {"member": "2", "note": "[Zr's share of the crystal] + 2 H(Me₂amd) → ZrF₂(Me₂amd)₂ + 2 HF.", "r²SCAN+rVV10": 3.42, "HSE06-D3(BJ)": 2.99, "rev-vdW-DF2": 2.77, "RPBE": 1.79, "ωB97M-V": 3.36}, {"member": "3", "note": "[Zr's share of the crystal] + 3 H(Me₂amd) → ZrF(Me₂amd)₃ + 3 HF.", "r²SCAN+rVV10": 4.0, "HSE06-D3(BJ)": 3.59, "rev-vdW-DF2": 3.37, "RPBE": 2.98, "ωB97M-V": 3.92}], "agreement": {"margin": 0.03, "all methods but RPBE": {"on_each_member's_sign": {"agree": 3, "disagree": 0}, "on_each_pair's_order": {"agree": 3, "disagree": 0}}, "all methods": {"on_each_member's_sign": {"agree": 3, "disagree": 0}, "on_each_pair's_order": {"agree": 3, "disagree": 0}}, "HSE06-D3(BJ) against r²SCAN+rVV10": {"on_each_member's_sign": {"agree": 3, "disagree": 0}, "on_each_pair's_order": {"agree": 3, "disagree": 0}, "mean_difference": -0.403, "mean_absolute_difference_as_percent_of_the_mean_size": 11.7, "mean_absolute_difference_in_changes_between_members_as_percent_of_their_mean_size": 5.4}, "rev-vdW-DF2 against r²SCAN+rVV10": {"on_each_member's_sign": {"agree": 3, "disagree": 0}, "on_each_pair's_order": {"agree": 3, "disagree": 0}, "mean_difference": -0.647, "mean_absolute_difference_as_percent_of_the_mean_size": 18.8, "mean_absolute_difference_in_changes_between_members_as_percent_of_their_mean_size": 2.7}, "ωB97M-V against r²SCAN+rVV10": {"on_each_member's_sign": {"agree": 3, "disagree": 0}, "on_each_pair's_order": {"agree": 3, "disagree": 0}, "mean_difference": -0.0467, "mean_absolute_difference_as_percent_of_the_mean_size": 1.4, "mean_absolute_difference_in_changes_between_members_as_percent_of_their_mean_size": 7.2}, "RPBE against r²SCAN+rVV10": {"on_each_member's_sign": {"agree": 3, "disagree": 0}, "on_each_pair's_order": {"agree": 3, "disagree": 0}, "mean_difference": -1.53, "mean_absolute_difference_as_percent_of_the_mean_size": 44.6, "mean_absolute_difference_in_changes_between_members_as_percent_of_their_mean_size": 83.8}}}]}